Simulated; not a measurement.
{"formula": "Ca2ScSbO6", "space_group": "P2_1/m", "property": "electric field gradients and quadrupole couplings", "method": {"name": "r²SCAN", "program": "dft", "known_error": "In our tests on 74 crystals, 83 quadrupole couplings of various elements lay typically 10% from the measured ones, and within 25% four times in five, though small ones can be far off."}, "notes": ["The gradients are for atoms at rest. Vzz is the tensor's principal value of largest size. A coupling is the size of eQVzz/h, for the isotope's tabulated quadrupole moment Q (Stone, IAEA, INDC(NDS)-0833, 2021). A site's number counts its element's sites in the structure's order.", "Spin–orbit coupling is left out, which can move the gradients at and beside Sb. In our tests it moved some heavy elements' by next to nothing, and Bi's in Bi₂Se₃ by over half.", "The remaining notes are on the crystal's structure and ground state.", "The gap in r²SCAN is typically 20 to 30% too narrow, by our tests."], "caution": "The crystal's structure or ground state is in some doubt; see the notes after the results.", "values": {"sites": {"Ca1": {"Vzz_1e21_V_per_m2": -3.03, "asymmetry": 0.15, "isotope": "43Ca", "quadrupole_coupling_size_MHz": 2.99, "highest_NQR_line_MHz": 0.639}, "Ca2": {"Vzz_1e21_V_per_m2": -2.26, "asymmetry": 0.23, "isotope": "43Ca", "quadrupole_coupling_size_MHz": 2.23, "highest_NQR_line_MHz": 0.476}, "Sc": {"Vzz_1e21_V_per_m2": -5.96, "asymmetry": 0.04, "isotope": "45Sc", "quadrupole_coupling_size_MHz": 31.7, "highest_NQR_line_MHz": 6.8}, "Sb": {"Vzz_1e21_V_per_m2": 16.3, "asymmetry": 0.13, "Vzz_axis": "towards a neighbouring O", "isotope": "121Sb", "quadrupole_coupling_size_MHz": 214, "highest_NQR_line_MHz": 64.1}, "O1": {"Vzz_1e21_V_per_m2": 10.6, "asymmetry": 0.17, "isotope": "17O", "quadrupole_coupling_size_MHz": 6.56, "highest_NQR_line_MHz": 1.96}, "O2": {"Vzz_1e21_V_per_m2": -1.1, "asymmetry": 0.3, "isotope": "17O", "quadrupole_coupling_size_MHz": 0.682, "highest_NQR_line_MHz": 0.201}, "O3": {"Vzz_1e21_V_per_m2": 8.54, "asymmetry": 0.24, "isotope": "17O", "quadrupole_coupling_size_MHz": 5.29, "highest_NQR_line_MHz": 1.57}, "O4": {"Vzz_1e21_V_per_m2": 8.28, "asymmetry": 0.13, "isotope": "17O", "quadrupole_coupling_size_MHz": 5.12, "highest_NQR_line_MHz": 1.53}}}, "structure": {"cell": {"a": 5.497, "b": 7.847, "c": 5.662, "beta": 89.98}, "sites": [["Ca", "2e", 0.0175, 0.25, 0.5605], ["Ca", "2e", 0.4971, 0.25, 0.0439], ["Sc", "2a", 0, 0, 0], ["Sb", "2d", 0.5, 0, 0.5], ["O", "2e", 0.6037, 0.25, 0.4657], ["O", "2e", 0.906, 0.25, 0.9635], ["O", "4f", 0.2123, 0.0514, 0.3081], ["O", "4f", 0.3113, 0.0507, 0.7865]], "relaxed_in": "r²SCAN", "starting_structure": "a calculated one from the Open Quantum Materials Database"}, "ground_state": {"method": "r²SCAN", "program": "dft", "energy_above_hull_meV_per_atom": 31, "magnetic_order": "none"}, "notes_on_the_results": {"notes": ["Among the atoms of Sb, Vzz lies along 2 different directions.", "By Löwdin's projections, Sb's p orbital along the axis of Vzz holds 0.59 electrons, and the two across it 0.60 each on average. These counts move charge from anions to cations, so they compare only between sites with like neighbours, and to about 0.03 electron. In our tests an imbalance of under 0.2 electron followed the gradient poorly.", "The remaining notes are on the crystal's structure and ground state.", "The crystal lies 31 meV per atom above another structure of this formula, one from the Materials Project in space group P2_1/c."]}, "run_times": {"this_property": ["r²SCAN single point with electric field gradients (20 atoms, 150 k-points): 14 s on 16 vCPUs (Intel Xeon).", "r²SCAN single point (20 atoms, 150 k-points): 14 s on 16 vCPUs (AMD EPYC).", "Together these used 7.5 vCPU-minutes."]}}